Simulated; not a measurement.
{"formula": "GeAs", "space_group": "C2/m", "property": "electronic permittivity and Born charges", "method": {"name": "HSE06 perturbation theory, with the ions held, on the structure from r²SCAN+rVV10", "program": "dft", "known_error": "In our tests of HSE06 on 19 crystals without moments, the electronic permittivity was typically 2% from the measured one, and at worst 35% too low."}, "notes": ["Those differ slightly, which adds to the error of any difference between the runs, and can by itself fail a check.", "The structure's stability wasn't tested in HSE06."], "caution": "Some of these results are doubtful; see the notes after them.", "values": {"electronic_permittivity": null, "refractive_index": null, "principal_refractive_indices": null, "birefringence": null, "reflectance_below_the_gap": null, "electronic_polarisability_Å3_per_formula_unit": null, "electronic_permittivity_tensor": null, "born_charges_e": null}, "structure": {"cell": {"a": 15.964, "b": 3.783, "c": 9.617, "beta": 102.86}, "sites": [["Ge", "4i", 0.0678, 0, 0.0901], ["Ge", "4i", 0.2576, 0, 0.7117], ["Ge", "4i", 0.3713, 0, 0.578], ["As", "4i", 0.034, 0, 0.3301], ["As", "4i", 0.3426, 0, 0.3171], ["As", "4i", 0.3433, 0, 0.9561]], "relaxed_in": "r²SCAN+rVV10", "starting_structure": "a calculated one from the Materials Project"}, "ground_state": {"method": "r²SCAN+rVV10", "program": "dft", "energy_above_hull_meV_per_atom": 0, "magnetic_order": "none"}, "notes_on_the_results": {"notes": ["The numbers that follow are only as calculated, and are too unsure to count as results. The response to a field didn't converge with the k-points of our usual mesh, and a run on a finer one gave no result.", "Electronic permittivity ε∞, with the ions held: 11.97 along b, and from 10.50 to 12.31 in the plane of a and c, with a mean of 11.59. Well below the gap and above the vibrations, the mean gives a refractive index of 3.405, and the birefringence is 0.267. Light that passes straight through the layers has indices of 3.460 and 3.507, which differ by 0.048.", "Born charges in e, as means over directions: Ge1 +1.05 (principal values +0.15, +1.32 and +1.68), Ge2 +1.04 (principal values +0.29, +1.30 and +1.53), Ge3 +1.01 (principal values +0.26, +1.22 and +1.54), As1 −1.11 (principal values −1.65, −1.29 and −0.40), As2 −0.81 (principal values −1.41, −1.16 and +0.14), As3 −1.18 (principal values −1.72, −1.34 and −0.48).", "Where the gap without exact exchange is narrow or closed, as it is here, HSE06's electronic permittivity can be far off.", "The remaining notes are on the crystal's structure and ground state.", "At its size, the gap in r²SCAN+rVV10 is typically 20 to 40% too narrow, by our tests, and can be under half the real one."]}, "run_times": {"this_property": ["HSE06 single point (12 atoms, 36 k-points): 23 s on 16 vCPUs (AMD EPYC).", "HSE06 DFPT permittivity and Born charges with their ground state (12 atoms, 36 k-points): 15 min on 32 vCPUs (AMD EPYC).", "r²SCAN DFPT permittivity and Born charges with their ground state (12 atoms, 36 k-points): 98 s on 16 vCPUs (AMD EPYC).", "r²SCAN DFPT permittivity and Born charges with their ground state (12 atoms, 144 k-points, further k-points of its own for the field's response): 1.8 min on 16 vCPUs (AMD EPYC).", "HSE06 DFPT permittivity and Born charges with their ground state, unfinished (12 atoms, 144 k-points): 10 h on 32 vCPUs (AMD EPYC).", "Together these used 329 vCPU-hours."]}}